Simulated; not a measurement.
{"formula": "BaZnAsF", "space_group": "P4/nmm", "property": "point defect", "of": {"defect": "Ba vacancy"}, "method": {"name": "r²SCAN supercell at one k-point, searched from several starting structures in PBEsol, corrected for its size, and set against HSE06's band edges", "program": "VASP 6.6.1, with our DFT code for the band edges and the permittivity, and pydefect 0.10.1 for the correction"}, "notes": ["Charges from +2 to −2 were calculated, in a supercell of 48 atoms whose images lie 9.5 Å apart. There, at one mean-value k-point, away from Γ, VASP relaxed 21 defect structures with PBEsol, and then, with r²SCAN, the best at each charge that the defect held. A relaxation stops, often at its first step in the second functional, once it is predicted to gain under 4 meV more in the first or 8 meV in the second, and that gain is counted. One that runs out of steps may have up to 50 meV left. The size correction (after Kumagai and Oba) uses a static permittivity of 13.5 to 17.8 by axis.", "F₂ is taken as no richer than at 1000 K and 1 bar, and all else is at 0 K."], "caution": "Some of these results are doubtful; see the notes after them.", "structure": {"origin_choice": 2, "cell": {"a": 4.234, "c": 9.566}, "sites": [["Ba", "2c", 0.25, 0.25, 0.3366], ["Zn", "2a", 0.75, 0.25, 0], ["As", "2c", 0.25, 0.25, 0.8455], ["F", "2b", 0.75, 0.25, 0.5]], "relaxed_in": "r²SCAN", "starting_structure": "a calculated one from the Materials Project"}, "values": {"host_band_gap_eV": 1.01, "stable_charges": [0, -1, -2], "transition_levels": [{"charges": "0/-1", "above_valence_band_eV": 0.04, "below_conduction_band_eV": 0.97, "kind": "shallow acceptor"}, {"charges": "-1/-2", "above_valence_band_eV": 0.15, "below_conduction_band_eV": 0.86, "kind": "shallow acceptor"}], "formation_energy_with_fermi_level_at_valence_band_top_eV": {"0": 2.44, "-1": 2.48, "-2": 2.63}, "formation_energy_with_fermi_level_in_mid_gap_eV": 1.62, "growth_for_these_energies": {"favours_the_defect": "most", "chemical_potentials_from_elements_at_0_K_eV": {"Ba": -3.52}, "in_equilibrium_with": ["solid BaF₂ from the Materials Project", "solid Zn₃As₂ from the Materials Project", "solid ZnAs₂ from the Materials Project"]}, "opposite_growth": {"chemical_potentials_from_elements_at_0_K_eV": {"Ba": -1.54}, "in_equilibrium_with": ["solid BaF₂ from the Materials Project", "solid BaZn₁₃ from the Materials Project", "solid Ba₂ZnAs₂ from the Materials Project"], "adds_to_formation_energy_eV": 1.97}}, "ground_state": {"method": "r²SCAN", "program": "our DFT code", "energy_above_hull_meV_per_atom": 0, "magnetic_order": "none"}, "notes_on_the_results": {"notes": ["Aligned by the mean electrostatic potential, HSE06's valence-band top lies 0.23 eV below r²SCAN's, and its conduction-band bottom 0.19 eV above r²SCAN's, whose gap is 0.59 eV with the supercell's settings. Unless it is said below, a deep level stays put while those edges move, so its depth changes by that edge's shift.", "The level (0/−1) is shallow: no deeper state of its hole was found by a search that began in PBEsol, and a hydrogen-like model with a calculated band mass of 0.74 free-electron masses binds it by roughly 0.038 eV. The level (−1/−2) is shallow: no deeper state of its hole was found by a search that began in PBEsol, and a hydrogen-like model with a calculated band mass of 0.74 free-electron masses binds it by roughly 0.15 eV.", "At a charge of −2, its 4 nearest F (at first 2.63 Å away) move about 0.3 Å outwards.", "At a charge of +2 at least one starting structure didn't settle, or rearranged the whole cell, and is left out. At a charge of 0 or above, the vacancy's holes can bond the anions around it in many ways. So further starting structures brought those anions together, or moved one towards the empty site. The most promising new structures, if any, were also relaxed in r²SCAN, and count where it finds them clearly lower. A still lower one isn't ruled out.", "With the Fermi level at the valence-band top, the formation energy is 4.53 eV at a charge of +2. By these runs that charge is never stable, and in a larger cell the defect may not keep it.", "The remaining notes are on the crystal's structure and ground state.", "At its size, the gap in r²SCAN is typically 20 to 40% too narrow, by our tests, and can be under half the real one."], "on_the_method": {"known_error": "This sort of defect wasn't checked systematically, but donors' levels deeper than 0.1 eV were 0.4 eV from measured ones on average, and anion vacancies' 0.6 eV; formation energies were 0.5 eV off for Schottky and Frenkel pairs, nearly all in halides, and a like calculation of neutral oxygen vacancies was 0.8 eV off."}}, "run_times": {"this_property": ["Our DFT code, r²SCAN single point (8 atoms, 64 k-points): 8 s on 4 vCPUs (AMD EPYC).", "Our DFT code, HSE06 single point (8 atoms, 147 k-points): 38 s on 16 vCPUs (AMD EPYC).", "Our DFT code, r²SCAN single point with band energies (8 atoms, 147 k-points, bands at 4 k-points): 7 s on 4 vCPUs (AMD EPYC).", "Our DFT code, r²SCAN DFPT Γ-point phonons, permittivity and Born charges with their ground state (8 atoms, 256 k-points, further k-points of its own for the field's response): 78 s on 16 vCPUs (AMD EPYC).", "pydefect, finite-size charge corrections, 15 runs: 2 to 3 s each on 4 vCPUs, summing to 35 s.", "Its runs, timed or not, include those on the perfect crystal, and any on an element, but not those behind its hull of competing phases."]}}